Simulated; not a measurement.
{"formula": "RbTh2Se6", "space_group": "Immm", "property": "orbital make-up of the electronic states", "method": {"name": "r²SCAN+rVV10, with Löwdin's projections of the states", "program": "our DFT code", "known_error": "In our tests on 61 crystals, our DFT code and VASP agreed within 0.05 eV on a centre and 1 point on a share nine times in ten, but another choice of orbitals often changes a share by 10 to 60% of itself, and typically moves a centre by 0.1 eV, or by 0.3 for an early metal's d and 0.7 for a metal's p."}, "notes": ["Our DFT code projects the states on free atoms' orbitals, made orthogonal by Löwdin's method, and our own script averages over energy, so counts and shares are approximate.", "A shell's centre is the mean energy of the middle 80% of its filled states, over all its element's atoms, and its marks are the means around their 10% and 90% points. Its count includes its share of the bonds, so a formally empty shell has one too.", "Energies are from the Fermi level, and states are counted down to −12 eV, or −17 for Rb 4p, Th 6d and Se 4p. A shell may have gaps between its marks, so its centre is a mean and needn't be a level. Weight in a distant band can pull a mark far out, and the centre too.", "Densities of states are of both spins, and are converged to about 5%, except beside narrow peaks and in dips. Those at the Fermi level are averaged over about 0.1 eV, so beside a steep edge they take in its tail.", "The empty d shell of Rb isn't projected on, though those of Ca, Sr and Ba are. So the other atoms' figures take in part of that weight, and can read up to about a fifth higher than they would beside one of those three.", "The rest of the states lies in shells that aren't named, such as most elements' outer s, or in no orbital, as between the atoms. Most metals' empty p shells aren't projected on, so their neighbours' counts and shares take in part of that weight.", "The d shell of Th is wide enough to take in part of the neighbours' states, so its weight in the filled states and at the Fermi level can be too high.", "The f shell of Th is empty in the free atom, so its count is mixed in from other states, and its weight in the filled states and at the Fermi level depends much on the projection.", "These states are calculated without spin–orbit coupling, which would split Rb 4p, Se 4p, Th 5f and Th 6d."], "structure": {"cell": {"a": 4.229, "b": 5.564, "c": 22.504}, "sites": [["Rb", "2a", 0, 0, 0], ["Th", "4j", 0.5, 0, 0.3213], ["Se", "4i", 0, 0, 0.2284], ["Se", "8l", 0, 0.2455, 0.3941]], "relaxed_in": "r²SCAN+rVV10", "starting_structure": "a calculated one from the Materials Project"}, "values": {"filled_shells": {"Rb 4p": {"electrons_per_atom": 6.0, "centre_eV": -11.26, "lower_mark_eV": -11.5, "upper_mark_eV": -11.2}, "Th 6d": {"electrons_per_atom": 2.3, "centre_eV": null, "lower_mark_eV": null, "upper_mark_eV": -1.9}, "Th 5f": {"electrons_per_atom": 0.6, "centre_eV": -2.13, "lower_mark_eV": -3.7, "upper_mark_eV": -1.4}, "Se 4p": {"electrons_per_atom": 4.4, "centre_eV": -2.77, "lower_mark_eV": -4.7, "upper_mark_eV": -1.4}}, "states_at_the_fermi_level_per_eV_per_atom": 0.08, "mean_states_per_eV_per_atom_in_ranges_from_the_fermi_level": {"−1.5 to 0 eV": 0.22, "−0.3 to 0 eV": 0.088, "0 to 0.3 eV": 0.081, "0 to 1.5 eV": 0.11}, "shares_at_the_fermi_level_percent": {"Se 4p": 84, "Th 5f": 6, "Th 6d": 3, "the rest": 7}, "states_at_the_fermi_level_per_eV_per_atom_of_its_element": {"Th 6d": 0.009, "Th 5f": 0.022, "Se 4p": 0.1}}, "ground_state": {"method": "r²SCAN+rVV10", "program": "our DFT code", "energy_above_hull_meV_per_atom": 0, "magnetic_order": "none"}, "notes_on_the_results": {"notes": ["Part of Th 6d lies far down, among the s bands, which pull its lower mark down to −12.7 eV, and can pull its centre too, which comes out at −4.17 eV, so neither is given as a value.", "Within 1.5 eV of the Fermi level the density of states, per eV and atom and averaged over about 0.1 eV, is highest (1.12) at the lower end of that range. Within 1.5 eV of the Fermi level it is lowest (0.080) at the Fermi level."]}, "run_times": {"this_property": ["Our DFT code, r²SCAN+rVV10 single point with density of states (9 atoms, 9×9×9 k-mesh, 16×16×16 k-mesh for the density of states): 75 s on 16 vCPUs (AMD EPYC)."]}}